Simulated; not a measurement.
{"formula": "LaSe2", "space_group": "P4/nmm", "property": "band gap", "method": {"name": "HSE06, without phonons or spin–orbit coupling", "program": "dft", "known_error": "In our tests HSE06 closed several narrow gaps, of up to 0.3 eV, and an optical one of 0.75 eV. A zero can also be false where the real crystal has a lower symmetry."}, "notes": ["The calculation keeps the crystal's symmetry, so it could miss a gap that needs orbitals or charges to order, or atoms to pair.", "The remaining notes are on the crystal's structure and ground state.", "A real form can lie above another if it is made at high pressure or temperature. DFT can also misrank two forms, as r²SCAN puts rutile above anatase, and hcp Co above bcc."], "caution": "The crystal's structure or ground state is in some doubt; see the notes after the results.", "values": {"band_gap_eV": 0.0}, "measured": ["Measured on LaSe2 (P21/c): band gap 1.06 eV (film, optical transmission)."], "structure": {"origin_choice": 2, "cell": {"a": 4.213, "c": 8.636}, "sites": [["La", "2c", 0.25, 0.25, 0.2754], ["Se", "2a", 0.75, 0.25, 0], ["Se", "2c", 0.25, 0.25, 0.6345]], "relaxed_in": "r²SCAN+rVV10", "starting_structure": "a calculated one from the Materials Project"}, "ground_state": {"method": "r²SCAN+rVV10", "program": "dft", "energy_above_hull_meV_per_atom": 35, "band_gap_eV": 0.0, "magnetic_order": "none"}, "notes_on_the_results": {"notes": ["The remaining notes are on the crystal's structure and ground state.", "The crystal lies 35 meV per atom above another structure of this formula, one from the Materials Project in space group P2_1/c."]}, "run_times": {"this_property": ["HSE06 single point with band energies (6 atoms, 128 k-points, bands at 3 k-points): 43 s on 16 vCPUs (AMD EPYC)."]}}